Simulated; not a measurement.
{"formula": "BaLa4Ti4O15", "space_group": "P3c1", "property": "orbital make-up of the electronic states", "method": {"name": "r²SCAN, with Löwdin's projections of the states", "program": "our DFT code", "known_error": "In our tests on 61 crystals, our DFT code and VASP agreed within 0.05 eV on a centre and 1 point on a share nine times in ten, but another choice of orbitals often changes a share by 10 to 60% of itself, and typically moves a centre by 0.1 eV, or by 0.3 for an early metal's d and 0.7 for a metal's p."}, "notes": ["Our DFT code projects the states on free atoms' orbitals, made orthogonal by Löwdin's method, and our own script averages over energy, so counts and shares are approximate.", "A shell's centre is the mean energy of the middle 80% of its filled states, over all its element's atoms, and its marks are the means around their 10% and 90% points. Its count includes its share of the bonds, so a formally empty shell has one too.", "What a shell has below the lowest energy that is counted, as in the 2s bands of N, O and F, is left out, so its count can be short.", "Energies are from the valence-band top, and states are counted down to −12 eV, or −17 for Ba 5p. A shell may have gaps between its marks, so its centre is a mean and needn't be a level. Weight in a distant band can pull a mark far out, and the centre too.", "The shares of the highest filled and the lowest empty state are means over any states that are degenerate with them. Those within 0.3 eV can differ, since a flatter band nearby can outweigh that state.", "The rest of the states lies in shells that aren't named, such as most elements' outer s, or in no orbital, as between the atoms. Most metals' empty p shells aren't projected on, so their neighbours' counts and shares take in part of that weight.", "The empty d shell of Ba is projected on for the shares, and not for the counts.", "The d shells of Ba and La are wide enough to take in part of the neighbours' states, so their weight in the filled states can be too high.", "The f shell of La is empty in the free atom, so its count is mixed in from other states, and its weight in the filled states depends much on the projection.", "r²SCAN puts the empty f levels of La too low, so their share of the lowest empty states can be too high.", "These states are calculated without spin–orbit coupling, which would split Ba 5p.", "The remaining notes are on the crystal's structure and ground state.", "In a wide-gap oxide of Ti, V, Nb, Ta, Mo or W, the gap in r²SCAN is typically 0 to 15% below the measured edge of absorption, by our tests."], "structure": {"cell": {"a": 5.579, "c": 22.579}, "sites": [["Ba", "2a", 0, 0, 0.0006], ["La", "2a", 0, 0, 0.1833], ["La", "2b", "1/3", "2/3", 0.0716], ["La", "2b", "1/3", "2/3", 0.3979], ["La", "2c", "2/3", "1/3", 0.291], ["Ti", "2a", 0, 0, 0.3419], ["Ti", "2b", "1/3", "2/3", 0.2384], ["Ti", "2c", "2/3", "1/3", 0.1341], ["Ti", "2c", "2/3", "1/3", 0.4482], ["O", "6d", 0.0055, 0.4792, 0.4839], ["O", "6d", 0.11, 0.334, 0.2903], ["O", "6d", 0.3344, 0.0894, 0.0994], ["O", "6d", 0.336, 0.1177, 0.8852], ["O", "6d", 0.4406, 0.0026, 0.6957]], "relaxed_in": "r²SCAN", "starting_structure": "a calculated one from the Materials Project"}, "values": {"filled_shells": {"Ba 5p": {"electrons_per_atom": 5.9, "centre_eV": -9.97, "lower_mark_eV": -10.1, "upper_mark_eV": -8.1}, "La 5d": {"electrons_per_atom": 1.1, "centre_eV": -2.42, "lower_mark_eV": -3.7, "upper_mark_eV": -0.7}, "La 4f": {"electrons_per_atom": 0.2, "centre_eV": -1.45, "lower_mark_eV": -3.1, "upper_mark_eV": -0.4}, "Ti 3d": {"electrons_per_atom": 2.0, "centre_eV": -2.73, "lower_mark_eV": -3.8, "upper_mark_eV": -1.2}, "O 2p": {"electrons_per_atom": 4.9, "centre_eV": -1.8, "lower_mark_eV": -3.5, "upper_mark_eV": -0.3}}, "shares_within_0.3_eV_of_the_valence_band_top_percent": {"O 2p": 92, "La 5d": 2, "Ti 3d": 2, "La 4f": 1, "Ba 5d": 1, "the rest": 3}, "shares_within_0.3_eV_of_the_conduction_band_bottom_percent": {"Ti 3d": 80, "O 2p": 12, "La 4f": 3, "La 5d": 3, "the rest": 2}, "shares_of_the_highest_filled_state_percent": {"O 2p": 95, "Ti 3d": 2, "La 5d": 1, "the rest": 2}, "shares_of_the_lowest_empty_state_percent": {"Ti 3d": 80, "O 2p": 11, "La 5d": 5, "La 4f": 2, "the rest": 2}}, "ground_state": {"method": "r²SCAN", "program": "our DFT code", "energy_above_hull_meV_per_atom": 11, "magnetic_order": "none"}, "notes_on_the_results": {"notes": ["The highest energy at which Ba 5p holds most of the states is −9.67 eV, and the next band begins 5.50 eV above that."]}, "run_times": {"this_property": ["Our DFT code, r²SCAN single point with density of states, 2 runs (48 atoms, 75 k-points, 432-point k-mesh for the density of states): 2.7 to 3.1 min each on 16 vCPUs (AMD EPYC).", "Of these, the runs added for the analysis of the shells (methods run: r²SCAN) used 43 vCPU-minutes.", "Of these, the runs added for the analysis of the band edges (methods run: r²SCAN) used 50 vCPU-minutes.", "A calculation may also rest on runs that weren't added for it."]}}